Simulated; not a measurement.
{"formula": "SrZn2In3", "space_group": "C2/m", "property": "electric field gradients and quadrupole couplings", "method": {"name": "r²SCAN", "program": "dft", "known_error": "In our tests on 74 crystals, 83 quadrupole couplings of various elements lay typically 10% from the measured ones, and within 25% four times in five, though small ones can be far off."}, "notes": ["The gradients are for atoms at rest. Vzz is the tensor's principal value of largest size. A coupling is the size of eQVzz/h, for the isotope's tabulated quadrupole moment Q (Stone, IAEA, INDC(NDS)-0833, 2021). A site's number counts its element's sites in the structure's order.", "Spin–orbit coupling is left out, which can move the gradients at and beside In. In our tests it moved some heavy elements' by next to nothing, and Bi's in Bi₂Se₃ by over half."], "caution": "Some of these results are doubtful; see the notes after them.", "values": {"sites": {"Sr": {"Vzz_1e21_V_per_m2": 1.55, "asymmetry": 0.19, "isotope": "87Sr", "quadrupole_coupling_size_MHz": 11.4, "highest_NQR_line_MHz": 1.9}, "Zn1": {"Vzz_1e21_V_per_m2": 2.09, "asymmetry": 0.81, "isotope": "67Zn", "quadrupole_coupling_size_MHz": 6.16, "highest_NQR_line_MHz": 1.68}, "Zn2": {"Vzz_1e21_V_per_m2": -4.09, "asymmetry": 0.14, "isotope": "67Zn", "quadrupole_coupling_size_MHz": 12.1, "highest_NQR_line_MHz": 3.6}, "In1": {"Vzz_1e21_V_per_m2": -8.48, "asymmetry": 0.92, "Vzz_axis": "along c", "isotope": "115In", "quadrupole_coupling_size_MHz": 158, "highest_NQR_line_MHz": 24.5}, "In2": {"Vzz_1e21_V_per_m2": -4.9, "asymmetry": 0.85, "Vzz_axis": "at 57° to its shortest bond (to Zn)", "isotope": "115In", "quadrupole_coupling_size_MHz": 91.5, "highest_NQR_line_MHz": 14.3}, "In3": {"Vzz_1e21_V_per_m2": 13.0, "asymmetry": 0.19, "Vzz_axis": "at 83° to its shortest bond (to Zn)", "isotope": "115In", "quadrupole_coupling_size_MHz": 243, "highest_NQR_line_MHz": 40.4}}}, "structure": {"cell": {"a": 18.329, "b": 4.544, "c": 8.476, "beta": 124}, "sites": [["Sr", "4i", 0.1472, 0, 0.2037], ["Zn", "4i", 0.1888, 0, 0.7091], ["Zn", "4i", 0.4885, 0, 0.1281], ["In", "4i", 0.0218, 0, 0.6937], ["In", "4i", 0.3273, 0, 0.0915], ["In", "4i", 0.3697, 0, 0.505]], "relaxed_in": "r²SCAN", "starting_structure": "a calculated one from the Alexandria database"}, "ground_state": {"method": "r²SCAN", "program": "dft", "energy_above_hull_meV_per_atom": 80, "magnetic_order": "none"}, "notes_on_the_results": {"notes": ["By Löwdin's projections, In1's p orbital along the axis of Vzz holds 0.87 electrons, and the two across it 0.72 each on average; In2's p orbital along the axis of Vzz holds 0.88 electrons, and the two across it 0.75 each on average; In3's p orbital along the axis of Vzz holds 0.66 electrons, and the two across it 0.86 each on average. These counts move charge from anions to cations, so they compare only between sites with like neighbours, and to about 0.03 electron. In our tests such counts followed large changes of a gradient, but not always those of about 10%.", "At Sr, Zn1 and Zn2, a coarser mesh of k-points may change the gradient by up to a quarter, or by 0.04 × 10²¹ V/m² where it is small.", "Where the asymmetry is near 1, Vzz's sign and axis say little.", "The remaining notes are on the crystal's structure and ground state.", "The crystal's relaxation moved far from the starting structure."]}, "run_times": {"this_property": ["r²SCAN single point with electric field gradients, 2 runs (12 atoms): 13 s (324 k-points) and 27 s (768 k-points) on 16 vCPUs (AMD EPYC).", "r²SCAN single point (12 atoms, 324 k-points): 21 s on 16 vCPUs (AMD EPYC).", "Together these used 16 vCPU-minutes."]}}